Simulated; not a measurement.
{"series": "AlN with n Sc on cation sites, in a cell of 48 formula units, with the dopants in quasi-random arrangement 4, stress-free", "what_changes": "the number n", "about": "These values are gathered from the members' own records, and the series may have further members that aren't given here. A pair of members is compared in the methods that have both. The methods disagree on it if two put it in opposite orders, each by more than any stated margin, and it's otherwise too close to tell if one is within that margin. Signs are counted likewise. A percentage is null where the mean size is within the margin. Agreement between methods doesn't show that they're right.", "quantities": [{"quantity": "the rock salt phase's energy over the wurtzite phase's, in meV per formula unit", "methods_and_checks": ["DFT, from structures that the learned potential PET-MAD proposed. Each semilocal functional has its own relaxations, and any other method is a single point on those of r²SCAN+rVV10. Rock salt's cations are always quasi-random. The nearest checks against measurements follow, for r²SCAN+rVV10. The dopant's share past which rock salt is lower than wurtzite, against where it first appears in films: 33% off on 4 values (mark 25%). This missed our marks. It's 49% against 35 to 40% in AlScN, 37% against 58% in ZnMgO, and 19% against 30% in AlCrN."], "members": [{"member": "n = 0 (Al48N48)", "r²SCAN+rVV10": 300.9, "r²SCAN": 342.2, "PBEsol": 208.7, "LDA": 194.0, "HSE06": 290.4, "RPA@r²SCAN": 313.4}, {"member": "n = 8 (Al40Sc8N48)", "r²SCAN+rVV10": 200.5, "r²SCAN": 244.2, "PBEsol": 113.5, "LDA": 94.5, "HSE06": 198.6}, {"member": "n = 12 (Al36Sc12N48)", "r²SCAN+rVV10": 153.4, "r²SCAN": 198.1, "PBEsol": 70.8, "LDA": 49.5, "HSE06": 156.0}, {"member": "n = 16 (Al32Sc16N48)", "r²SCAN+rVV10": 92.1, "r²SCAN": 137.7, "PBEsol": 17.2, "LDA": -6.7, "HSE06": 100.0}, {"member": "n = 20 (Al28Sc20N48)", "r²SCAN+rVV10": 52.3, "r²SCAN": 98.1, "PBEsol": -16.0, "LDA": -40.3, "HSE06": 64.3}, {"member": "n = 24 (Al24Sc24N48)", "note": "The wurtzite phase isn't kept in LDA.", "r²SCAN+rVV10": -5.5, "r²SCAN": 39.8, "PBEsol": -59.9, "HSE06": 10.9}], "agreement": {"margin": 2.0, "all methods": {"on_each_member's_sign": {"agree": 3, "disagree": 3}, "on_each_pair's_order": {"agree": 15, "disagree": 0}}, "r²SCAN against r²SCAN+rVV10": {"on_each_member's_sign": {"agree": 5, "disagree": 1}, "on_each_pair's_order": {"agree": 15, "disagree": 0}, "mean_difference": 44.4, "mean_absolute_difference_as_percent_of_the_mean_size": 33.1, "mean_absolute_difference_in_changes_between_members_as_percent_of_their_mean_size": 1.4}, "PBEsol against r²SCAN+rVV10": {"on_each_member's_sign": {"agree": 5, "disagree": 1}, "on_each_pair's_order": {"agree": 15, "disagree": 0}, "mean_difference": -76.6, "mean_absolute_difference_as_percent_of_the_mean_size": 57.1, "mean_absolute_difference_in_changes_between_members_as_percent_of_their_mean_size": 12.4}, "HSE06 against r²SCAN+rVV10": {"on_each_member's_sign": {"agree": 5, "disagree": 1}, "on_each_pair's_order": {"agree": 15, "disagree": 0}, "mean_difference": 4.42, "mean_absolute_difference_as_percent_of_the_mean_size": 6.4, "mean_absolute_difference_in_changes_between_members_as_percent_of_their_mean_size": 8.9}, "LDA against r²SCAN+rVV10": {"on_each_member's_sign": {"agree": 3, "disagree": 2}, "on_each_pair's_order": {"agree": 10, "disagree": 0}, "mean_difference": -102.0, "mean_absolute_difference_as_percent_of_the_mean_size": 63.6, "mean_absolute_difference_in_changes_between_members_as_percent_of_their_mean_size": 5.9}}}, {"quantity": "the wurtzite phase's gap, in eV", "methods_and_checks": ["DFT, from structures that the learned potential PET-MAD proposed. Each semilocal functional has its own relaxations, and any other method is a single point on those of r²SCAN+rVV10. The gap counts a defect's level. The nearest checks against measurements follow. The HSE06 gap, against AlScN, AlBN, AlYN and ZnMgO films: 12% off on 13 values (mark 10%); the changes are 39% off; 7 of 8 go the right way. This missed our marks."], "members": [{"member": "n = 0 (Al48N48)", "r²SCAN+rVV10": 4.89, "r²SCAN": 4.9, "PBEsol": 4.11, "LDA": 4.42, "HSE06": 5.63, "G₀W₀@r²SCAN": 6.42}, {"member": "n = 8 (Al40Sc8N48)", "r²SCAN+rVV10": 4.34, "r²SCAN": 4.36, "PBEsol": 3.84, "LDA": 3.84, "HSE06": 5.24}, {"member": "n = 12 (Al36Sc12N48)", "r²SCAN+rVV10": 3.95, "r²SCAN": 3.99, "PBEsol": 3.48, "LDA": 3.45, "HSE06": 4.83}, {"member": "n = 16 (Al32Sc16N48)", "r²SCAN+rVV10": 3.74, "r²SCAN": 3.78, "PBEsol": 3.27, "LDA": 3.23, "HSE06": 4.61}, {"member": "n = 20 (Al28Sc20N48)", "r²SCAN+rVV10": 3.48, "r²SCAN": 3.57, "PBEsol": 2.89, "LDA": 2.69, "HSE06": 4.33}, {"member": "n = 24 (Al24Sc24N48)", "note": "The wurtzite phase isn't kept in LDA.", "r²SCAN+rVV10": 2.95, "r²SCAN": 3.17, "PBEsol": 1.72, "HSE06": 3.76}], "agreement": {"margin": 0.03, "all methods": {"on_each_member's_sign": {"agree": 6, "disagree": 0}, "on_each_pair's_order": {"agree": 15, "disagree": 0}}, "r²SCAN against r²SCAN+rVV10": {"on_each_member's_sign": {"agree": 6, "disagree": 0}, "on_each_pair's_order": {"agree": 15, "disagree": 0}, "mean_difference": 0.07, "mean_absolute_difference_as_percent_of_the_mean_size": 1.8, "mean_absolute_difference_in_changes_between_members_as_percent_of_their_mean_size": 10.1}, "PBEsol against r²SCAN+rVV10": {"on_each_member's_sign": {"agree": 6, "disagree": 0}, "on_each_pair's_order": {"agree": 15, "disagree": 0}, "mean_difference": -0.673, "mean_absolute_difference_as_percent_of_the_mean_size": 17.3, "mean_absolute_difference_in_changes_between_members_as_percent_of_their_mean_size": 38.6}, "HSE06 against r²SCAN+rVV10": {"on_each_member's_sign": {"agree": 6, "disagree": 0}, "on_each_pair's_order": {"agree": 15, "disagree": 0}, "mean_difference": 0.842, "mean_absolute_difference_as_percent_of_the_mean_size": 21.6, "mean_absolute_difference_in_changes_between_members_as_percent_of_their_mean_size": 8.2}, "LDA against r²SCAN+rVV10": {"on_each_member's_sign": {"agree": 5, "disagree": 0}, "on_each_pair's_order": {"agree": 10, "disagree": 0}, "mean_difference": -0.554, "mean_absolute_difference_as_percent_of_the_mean_size": 13.6, "mean_absolute_difference_in_changes_between_members_as_percent_of_their_mean_size": 19.0}}}, {"quantity": "the barrier to uniform reversal by the layered hexagonal structure, in meV per formula unit", "methods_and_checks": ["DFT, from structures that the learned potential PET-MAD proposed. Each semilocal functional has its own relaxations, and any other method is a single point on those of r²SCAN+rVV10. A barrier is its top over the starting state, so it leaves out the larger climb from any lower structure on the way. Barriers have no measured values. The nearest checks against measurements follow, for r²SCAN+rVV10. The steepest slope of a uniform reversal's energy against its polarisation, in stress-free cells, against alloy films' coercive fields: 4.0 times as large on 9 values (mark 50%). This missed our marks. In clamped AlScN it's 6 times. Films switch by nuclei and moving walls. That slope's relative changes, against those of coercive fields: the changes are 39% off; 12 of 14 go the right way. This met our marks."], "members": [{"member": "n = 0 (Al48N48)", "r²SCAN+rVV10": 226.2, "r²SCAN": 234.8, "PBEsol": 194.5, "LDA": 194.1, "HSE06": 223.6, "RPA@r²SCAN": 243.0}, {"member": "n = 8 (Al40Sc8N48)", "r²SCAN+rVV10": 141.4, "r²SCAN": 150.4, "PBEsol": 110.1, "LDA": 105.9, "HSE06": 139.4}, {"member": "n = 12 (Al36Sc12N48)", "r²SCAN+rVV10": 113.6, "r²SCAN": 123.0, "PBEsol": 82.3, "LDA": 76.7, "HSE06": 111.4}, {"member": "n = 16 (Al32Sc16N48)", "r²SCAN+rVV10": 80.2, "r²SCAN": 89.4, "PBEsol": 51.2, "LDA": 44.7, "HSE06": 78.6}, {"member": "n = 20 (Al28Sc20N48)", "note": "Its own record lists a doubt. The free path reaches the same state as the route by the layered hexagonal structure over a lower top whose rows are also in step, so that band's barrier may be only an upper bound. The rest of the free path needn't be uniform, though.", "r²SCAN": 57.0, "PBEsol": 22.6, "LDA": 15.6, "HSE06": 47.4}, {"member": "n = 24 (Al24Sc24N48)", "note": "The wurtzite phase isn't kept in LDA. Its own record lists a doubt. In PBEsol the band by the layered hexagonal structure settled on another way than in r²SCAN+rVV10, so its top (0.5 meV per formula unit) isn't counted as this route's barrier.", "r²SCAN+rVV10": 21.1, "r²SCAN": 29.2, "HSE06": 20.5}]}, {"quantity": "the barrier on the lowest free path found, in meV per formula unit", "methods_and_checks": ["DFT, from structures that the learned potential PET-MAD proposed. Each semilocal functional has its own relaxations, and any other method is a single point on those of r²SCAN+rVV10. A barrier is its top over the starting state, so it leaves out the larger climb from any lower structure on the way. On a free path the rows of atoms needn't reverse in step, so its barrier depends on the cell's size. The main method is r²SCAN+rVV10. The other methods have only the saddle that is highest in the main one. Barriers have no measured values. The nearest checks against measurements follow, for r²SCAN+rVV10. The steepest slope of a uniform reversal's energy against its polarisation, in stress-free cells, against alloy films' coercive fields: 4.0 times as large on 9 values (mark 50%). This missed our marks. In clamped AlScN it's 6 times. Films switch by nuclei and moving walls. That slope's relative changes, against those of coercive fields: the changes are 39% off; 12 of 14 go the right way. This met our marks."], "members": [{"member": "n = 0 (Al48N48)", "r²SCAN+rVV10": 95.0, "r²SCAN": 91.4, "PBEsol": 92.5, "LDA": 96.0, "HSE06": 92.0}, {"member": "n = 8 (Al40Sc8N48)", "r²SCAN+rVV10": 73.2, "r²SCAN": 70.4, "PBEsol": 71.4, "LDA": 73.8, "HSE06": 70.4}, {"member": "n = 12 (Al36Sc12N48)", "r²SCAN+rVV10": 64.6, "r²SCAN": 62.7, "PBEsol": 62.1, "LDA": 63.7, "HSE06": 61.7}, {"member": "n = 16 (Al32Sc16N48)", "r²SCAN+rVV10": 56.0, "r²SCAN": 53.3, "PBEsol": 53.3, "HSE06": 51.4}, {"member": "n = 20 (Al28Sc20N48)", "note": "Its rows are in step at its top. Its own record lists a doubt. In LDA no saddle was found near the free path's top, so it has no value there.", "r²SCAN+rVV10": 42.8, "r²SCAN": 52.5, "PBEsol": 16.8, "HSE06": 41.9}, {"member": "n = 24 (Al24Sc24N48)", "note": "The wurtzite phase isn't kept in LDA. Its own record lists a doubt. The structure found as the free path's top lies no higher than an end of its path in PBEsol (-5.6 meV per formula unit), so it's no top there, and isn't given as a barrier. The free path's top lies at 0.23 eV a cell in PET-MAD and 0.77 in r²SCAN+rVV10, where an atom has moved 0.05 Å from the path. So the search is a poor guide here, and it wasn't tested that this saddle still joins the two states.", "r²SCAN+rVV10": 17.0, "r²SCAN": 25.1, "HSE06": 16.2}]}, {"quantity": "the polarisation that reverses by the layered hexagonal structure, in μC/cm²", "methods_and_checks": ["DFT, from structures that the learned potential PET-MAD proposed. Each semilocal functional has its own relaxations, and any other method is a single point on those of r²SCAN+rVV10. The nearest checks against measurements follow, for r²SCAN+rVV10. The polarisation, against the remanent one of AlScN, AlBN, AlYN, AlGdN, GaScN and ZnMgO films: 7% off on 15 values (mark 10%); the changes are 37% off; 6 of 6 go the right way. This met our marks."], "members": [{"member": "n = 0 (Al48N48)", "r²SCAN+rVV10": 135.0, "r²SCAN": 134.7, "PBEsol": 133.8, "LDA": 136.0}, {"member": "n = 8 (Al40Sc8N48)", "r²SCAN+rVV10": 123.4, "r²SCAN": 123.5, "PBEsol": 122.3, "LDA": 123.8}, {"member": "n = 12 (Al36Sc12N48)", "r²SCAN+rVV10": 116.9, "r²SCAN": 117.3, "PBEsol": 115.7, "LDA": 116.7}, {"member": "n = 16 (Al32Sc16N48)", "r²SCAN+rVV10": 109.5, "r²SCAN": 110.4, "PBEsol": 107.6, "LDA": 107.8}, {"member": "n = 20 (Al28Sc20N48)", "r²SCAN+rVV10": 99.4, "r²SCAN": 101.3, "PBEsol": 94.9, "LDA": 91.7}, {"member": "n = 24 (Al24Sc24N48)", "note": "The wurtzite phase isn't kept in LDA.", "r²SCAN+rVV10": 81.6, "r²SCAN": 86.7, "PBEsol": 56.2}], "agreement": {"margin": 0.3, "all methods": {"on_each_member's_sign": {"agree": 6, "disagree": 0}, "on_each_pair's_order": {"agree": 15, "disagree": 0}}, "r²SCAN against r²SCAN+rVV10": {"on_each_member's_sign": {"agree": 6, "disagree": 0}, "on_each_pair's_order": {"agree": 15, "disagree": 0}, "mean_difference": 1.35, "mean_absolute_difference_as_percent_of_the_mean_size": 1.3, "mean_absolute_difference_in_changes_between_members_as_percent_of_their_mean_size": 9.5}, "PBEsol against r²SCAN+rVV10": {"on_each_member's_sign": {"agree": 6, "disagree": 0}, "on_each_pair's_order": {"agree": 15, "disagree": 0}, "mean_difference": -5.88, "mean_absolute_difference_as_percent_of_the_mean_size": 5.3, "mean_absolute_difference_in_changes_between_members_as_percent_of_their_mean_size": 38.1}, "LDA against r²SCAN+rVV10": {"on_each_member's_sign": {"agree": 5, "disagree": 0}, "on_each_pair's_order": {"agree": 10, "disagree": 0}, "mean_difference": -1.64, "mean_absolute_difference_as_percent_of_the_mean_size": 1.9, "mean_absolute_difference_in_changes_between_members_as_percent_of_their_mean_size": 22.9}}}]}